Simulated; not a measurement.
{"formula": "VMnPd3", "space_group": "C2/c", "property": "magnetic ground state among collinear orders", "method": {"name": "r²SCAN", "program": "dft", "known_error": "On metals of V to Ni other than oxides and halides in our tests, it told rightly whether a magnet has a net moment or is an antiferromagnet in 82 of 96, made strong magnets' net moments 14% too large on average, and gave moments to 13 of 22 that have no magnetic order. Its competing phases and elements may have used any of our builds. Put on one zero, their energies agreed within 0.13 meV per atom in nine of ten, but about one magnetic run in fifty ended in another state."}, "notes": ["The moments are spins alone, and a site's is that within a sphere whose radius is about 0.4 of its atom's shortest bond.", "A label such as Pd3 counts that element's sites, in the structure's order.", "Plain r²SCAN's moments in the antiferromagnetic metals that we tested were about right where the measured ones are large, but 1 to 2 μB too high where those are about 2 μB or less. Plain r²SCAN also gives moments, small or large, to many metals that have no magnetic order."], "caution": "Some of these results are doubtful; see the notes after them.", "values": {"magnetic_order": "antiferromagnetic", "kind_of_order_is_decided_in_this_method": true, "net_moment_μB_per_formula_unit": 0.0, "site_moments_μB": {"V": [1.94, -1.94], "Mn": [3.99, -3.99], "Pd3": [0.03, -0.03]}, "list_of_orders": [{"order": "the ground state's order (spins opposed in all of the Mn–V pairs at 2.78 Å, all at 2.86 Å, none at 3.78 Å, all of the V–V pairs at 4.69 Å, half at 4.73 Å and all at 4.75 Å)", "energy_meV_per_magnetic_atom": -254}, {"order": "Mn opposed to V (spins opposed in all of the Mn–V pairs at 2.78 Å, all at 2.86 Å, all at 3.78 Å, none of the V–V pairs at 4.69 Å, none at 4.73 Å and none at 4.75 Å)", "energy_meV_per_magnetic_atom": -226}, {"order": "spins opposed in all of the Mn–V pairs at 2.78 Å, none at 2.86 Å, all at 3.78 Å, none of the V–V pairs at 4.69 Å, none at 4.73 Å and all at 4.75 Å", "energy_meV_per_magnetic_atom": -221}, {"order": "parallel spins (1.4 μB on V)", "energy_meV_per_magnetic_atom": 0}]}, "structure": {"cell": {"a": 4.69, "b": 13.962, "c": 4.687, "beta": 107.35}, "sites": [["V", "4e", 0, 0.1471, 0.25], ["Mn", "4e", 0, 0.3519, 0.25], ["Pd", "4e", 0, 0.5535, 0.25], ["Pd", "4e", 0, 0.7501, 0.25], ["Pd", "4e", 0, 0.9472, 0.25]], "relaxed_in": "r²SCAN", "starting_structure": "a calculated one from the Alexandria database"}, "ground_state": {"method": "r²SCAN", "program": "dft", "energy_above_hull_meV_per_atom": 47}, "notes_on_the_results": {"notes": ["By their coarse meshes of k-points, the list's energies can be several meV off.", "Spins are opposed in all of the Mn–V pairs at 2.78 Å and in all at 2.86 Å.", "This is the lowest state found from 31 collinear starts. The list's distances and energies, per V or Mn atom, are from rougher runs with fewer k-points, on one structure close to the final one. With the two compared states relaxed and with the full k-points, this state lies 222 meV per V or Mn atom below parallel spins. The list leaves out further states, from −218 up."]}}